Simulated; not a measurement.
{"formula": "Mg3Ni3MnO8", "space_group": "R-3m", "property": "lattice thermal conductivity", "of": {"temperature_K": 300}, "method": {"name": "the phonons' Boltzmann equation with three-phonon, four-phonon and isotope scattering but none by spins, and wave-like tunnelling between branches, on forces from r²SCAN+U", "program": "The DFT code, phono3py 4.13 and FourPhonon 1.3, with our own scripts for the force constants", "known_error": "In our test of r²SCAN near 300 K on 44 crystals that are bonded in three dimensions, it lay typically 13% above single crystals' measured values and 50% above polycrystals', and one in ten was off by a factor of 2. None of those was a metal or a magnet, or held hydrogen."}, "notes": ["The conductivity is a mean over directions, for the perfect lattice as it is at 0 K, whether or not that survives to this temperature.", "The force constants were fitted to the forces in 84 randomly displaced supercells, with Born charges found by perturbation theory with PBEsol+U, on the crystal as relaxed in that, with a U of 3.9 eV on Mn and 6.2 eV on Ni.", "The forces are those of the ferrimagnetic state that was calculated, at 0 K. Heat that the spins carry is left out, and so is their scattering of phonons. That scattering would lower the lattice's part, above all where the spins are disordered. In our test at 300 K, MnF₂, MnO and MnTe, and NiO and Fe₂O₃ with a U, came out at 0.7 to 1.4 times their measured conductivities, but Cr₂O₃ at 3.4 times.", "The strongest bonds set the cubic forces' share, which says little of a loosely held atom.", "The carriers' medians are weighted by the heat that each mode carries, and that of the free path needn't be the product of the other two. These medians follow whichever modes still carry the heat, so more scattering can raise them.", "Branches are counted from the lowest at each wavevector.", "The phonons' mesh has 441 wavevectors, and a listed mode's share of the heat is that of all its equivalent wavevectors together. The modes nearest Γ also stand for the longer waves that the mesh misses, so their shares, and those of the lowest frequencies, depend on the mesh.", "Tunnelling between branches is in the conductivity, and is left out of the shares of the heat and of the medians.", "The crystal is taken as perfectly ordered, and any mixing of its elements on one kind of site, as in a solid solution, would usually lower the conductivity, and greatly if their masses differ widely.", "An element's sites are numbered in the order in which the structure lists them.", "The heat capacity and the diffusivity too are the vibrations' alone.", "Wavevectors q are in the reciprocal axes of the conventional cell.", "The remaining notes are on the crystal's structure and ground state.", "In our tests on oxides, the gap in r²SCAN with a U missed measured ones by 0.5 eV on average, and was about as often too wide as too narrow.", "r²SCAN+U can choose the wrong magnetic order, or give one to a crystal that really has none."], "caution": "The crystal's structure or ground state is in some doubt; see the notes after the results.", "values": {"conductivity_W_per_m_K": 13, "conductivity_by_axis_W_per_m_K": {"a": 12, "b": 12, "c": 16}, "isotopically_pure_conductivity_W_per_m_K": 14, "conductivity_in_100_nm_grains_W_per_m_K": 7.9, "conductivity_by_axis_within_one_100_nm_grain_W_per_m_K": {"a": 7.5, "b": 7.5, "c": 8.6}, "frequency_below_which_heat_is_carried_in_100_nm_grains_cm-1": {"50%": 124, "90%": 337}, "percent_of_heat_by_the_lowest_three_branches_in_100_nm_grains": 70, "lattice_thermal_diffusivity_mm2_per_s": 4.1, "isochoric_heat_capacity_MJ_per_m3_K": 3.21, "heat_carriers": {"median_free_path_nm": 50, "median_speed_km_per_s": 4.4, "median_lifetime_ps": 13, "percent_of_heat_capacity_that_carries_half_the_heat": 0.65}, "frequency_below_which_heat_is_carried_cm-1": {"50%": 93, "90%": 246}, "percent_of_heat_by_frequency_cm-1": {"0 to 50": 7, "50 to 100": 47, "100 to 150": 26, "150 to 200": 6, "200 to 250": 4, "250 to 300": 2, "300 to 350": 2, "over 350": 5}, "percent_of_heat_by_branch": {"1": 23, "2": 33, "3": 25, "4": 2, "5": 2, "6": 1, "7 to 45": 13}, "modes_that_carry_the_most_heat": [{"branch": 3, "at": "q = (0, 0, 1/3)", "equivalent_wavevectors": 2, "frequency_cm-1": 61, "speed_km_per_s": 7.8, "lifetime_ps": 64, "percent_of_heat": 6.5}, {"branch": 2, "at": "q = (0, 1/7, 1/3)", "equivalent_wavevectors": 6, "frequency_cm-1": 56, "speed_km_per_s": 4.5, "lifetime_ps": 67, "percent_of_heat": 6.5}, {"branch": 1, "at": "q = (0, 1/7, 1/3)", "equivalent_wavevectors": 6, "frequency_cm-1": 54, "speed_km_per_s": 4.3, "lifetime_ps": 68, "percent_of_heat": 6.0}, {"branch": 3, "at": "q = (1/7, 0, 0)", "equivalent_wavevectors": 6, "frequency_cm-1": 72, "speed_km_per_s": 7.4, "lifetime_ps": 17, "percent_of_heat": 5.4}, {"branch": 3, "at": "q = (1/7, 0, 1/3)", "equivalent_wavevectors": 6, "frequency_cm-1": 94, "speed_km_per_s": 7.4, "lifetime_ps": 15, "percent_of_heat": 3.8}, {"branch": 2, "at": "q = (1/7, 0, 0)", "equivalent_wavevectors": 6, "frequency_cm-1": 43, "speed_km_per_s": 4.5, "lifetime_ps": 32, "percent_of_heat": 3.7}, {"branch": 2, "at": "q = (1/7, 1/7, 0)", "equivalent_wavevectors": 6, "frequency_cm-1": 75, "speed_km_per_s": 4.5, "lifetime_ps": 31, "percent_of_heat": 2.7}, {"branch": 1, "at": "q = (1/7, 0, 1/3)", "equivalent_wavevectors": 6, "frequency_cm-1": 55, "speed_km_per_s": 4.4, "lifetime_ps": 26, "percent_of_heat": 2.4}], "heat_capacity_weighted_anharmonic_linewidth_percent_of_frequency": 1.3, "cubic_forces_at_classical_thermal_displacements_percent_of_harmonic": 15, "four_phonon_percent_of_heat_carrying_phonons_scattering": 3, "tunnelling_percent_of_conductivity": 4}, "structure": {"cell": {"a": 5.929, "c": 14.354}, "sites": [["Mg", "9d", 0.5, 0, 0.5], ["Ni", "9e", 0.5, 0, 0], ["Mn", "3b", 0, 0, 0.5], ["O", "6c", 0, 0, 0.2487], ["O", "18h", 0.1525, 0.8475, 0.576]], "relaxed_in": "r²SCAN+U (U = 2.4 eV on Ni and 1.7 eV on Mn)", "starting_structure": "a calculated one from the Materials Project"}, "ground_state": {"method": "r²SCAN+U", "program": "dft", "energy_above_hull_meV_per_atom": 7, "magnetic_order": "ferrimagnetic"}, "notes_on_the_results": {"notes": ["The conductivity would be 4% higher without four-phonon scattering, and unchanged in the relaxation-time approximation.", "Our own correction for the longest sound waves, which phono3py's mesh samples poorly, gives 15% of the conductivity.", "The grains' walls are taken to scatter every phonon. The conductivity in grains includes 0.53 W/(m K) of tunnelling, which was calculated again with the walls' scattering added to the modes' widths. The values by axis within one grain include tunnelling.", "Tunnelling isn't calculated again for the mean values without four-phonon scattering and with one isotope of each element, but is held at 0.52 W/(m K).", "By the fitted force constants, the lowest optical mode at Γ is 163 cm⁻¹, moving the atoms mostly perpendicular to c, with 97% of its kinetic energy on Ni; and the lowest mode of the waves that double the cell, at q = (1/2, 0, 1/2), is 122 cm⁻¹, moving the atoms mostly perpendicular to c, with 61% of its kinetic energy on Ni, 21% on O (17% on O2) and 13% on Mn. A mode can be low because its atoms are heavy, so these shares needn't show which atom is held most loosely.", "A separate calculation of its harmonic spectrum, by frozen waves, found no imaginary mode at its own wavevectors.", "The remaining notes are on the crystal's structure and ground state.", "In rougher runs, whose k-points may differ, another magnetic order lies only 1.6 meV per Ni or Mn atom above the one that is given, and has a gap in r²SCAN+U that is about 0.3 eV wider."]}, "run_times": {"this_property": ["Drawing of randomly displaced supercells: 2 s on 4 vCPUs (AMD EPYC).", "r²SCAN+U single point, 82 runs (spin-polarised): from 11 s (60 atoms, 4 k-points) to 38 s (75 atoms, 9 k-points) on 16 vCPUs (AMD EPYC), summing to 31 min.", "r²SCAN+U single point, 6 runs (45 atoms, 6 k-points, spin-polarised): 24 to 32 s each on 4 vCPUs (AMD EPYC), summing to 2.9 min.", "PBEsol+U single point, 2 runs (15 atoms, spin-polarised): 12 s (4×4×4 k-mesh) and 21 s (7×7×7 k-mesh) on 4 vCPUs (AMD EPYC).", "PBEsol+U relaxation (15 atoms, 4×4×4 k-mesh, spin-polarised, 5 steps): 16 s on 4 vCPUs (AMD EPYC).", "PBEsol+U single point with band energies (15 atoms, 7×7×7 k-mesh, bands at 61 k-points, spin-polarised): 12 s on 16 vCPUs (AMD EPYC).", "PBEsol+U single point with band energies, 2 runs (15 atoms, 7×7×7 k-mesh, spin-polarised): 22 s (bands at 15 k-points) and 24 s (bands at 21 k-points) on 4 vCPUs (AMD EPYC).", "PBEsol+U DFPT permittivity and Born charges with their ground state (15 atoms, 5×5×5 k-mesh, further k-points of its own for the field's response, spin-polarised): 43 s on 16 vCPUs (AMD EPYC).", "phono3py and FourPhonon, phonon Boltzmann transport with three-phonon scattering and randomly sampled four-phonon processes, after a fit of force constants to given forces (15 atoms, 441 three-phonon q-points): 2.3 min on 16 vCPUs (Intel Xeon).", "Together these used 9.3 vCPU-hours."]}}